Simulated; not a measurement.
{"material": "amorphous Al₆₀Sr₄₀ oxide", "nominal_atomic_percent": {"Al": 26.09, "O": 56.52, "Sr": 17.39}, "how_its_cells_were_made": "The learned potential PET-MAD-S 1.6 cooled 6 melts of about 100 atoms (starting temperature 3200 to 4000 K) at 71 to 88 K/ps, with its pressure corrected to DFT's, to 45% of their starting temperature, and then to 300 K in a few ps. VASP, in r²SCAN+rVV10 without spin, then relaxed each glass's atoms and volume at 0 K. Springs kept the hot anions from pairing. So fast a quench leaves more disorder than a real glass has, and the composition may really crystallise or unmix.", "cell": "Number 1 of 6. One cell's values scatter about the glass's.", "atoms_in_the_cell": {"Al": 26, "O": 56, "Sr": 17}, "structure": {"method": "A learned potential's quench, last relaxed in r²SCAN+rVV10 by our DFT code.", "cubic_cell_side_angstrom": 11.223, "positions_angstrom": {"Al": [[2.78, 8.16, 10.93], [4.24, 11.03, 6.9], [5.09, 6.81, 8.65], [2.62, 10.96, 1.64], [8.69, 9.2, 5.11], [1.79, 5.48, 4.11], [3.91, 1.36, 3.85], [7.06, 8.0, 2.88], [9.5, 0.95, 4.28], [8.57, 3.45, 0.71], [2.23, 3.07, 5.75], [10.92, 7.37, 10.24], [7.13, 4.47, 9.23], [6.59, 9.3, 7.5], [10.05, 5.34, 8.05], [5.38, 1.77, 9.09], [8.77, 0.46, 1.27], [2.63, 5.3, 1.2], [7.81, 8.22, 9.39], [8.9, 8.67, 0.6], [11.22, 7.47, 5.57], [11.19, 2.36, 7.97], [0.15, 4.27, 10.68], [10.57, 3.78, 5.44], [4.3, 5.38, 6.0], [7.08, 1.94, 3.04]], "O": [[1.8, 4.71, 11.02], [10.67, 6.53, 6.94], [7.83, 1.43, 4.56], [3.68, 3.77, 6.4], [7.25, 6.31, 2.61], [5.41, 0.88, 7.58], [9.44, 4.79, 4.68], [5.56, 5.31, 9.36], [7.63, 4.48, 10.9], [6.63, 7.57, 8.15], [6.74, 2.87, 8.62], [7.16, 0.47, 2.06], [0.46, 2.97, 9.54], [10.5, 0.79, 8.2], [9.73, 7.87, 4.72], [9.56, 8.13, 9.36], [10.37, 3.75, 7.24], [8.31, 5.28, 8.2], [10.69, 2.12, 4.82], [10.27, 4.1, 0.85], [9.03, 10.36, 0.15], [7.12, 9.84, 9.1], [3.8, 2.35, 9.56], [4.18, 7.79, 9.83], [1.47, 2.19, 7.04], [1.59, 4.81, 2.53], [3.94, 6.4, 7.38], [5.91, 0.96, 10.52], [4.24, 4.63, 1.36], [8.51, 8.81, 2.29], [5.97, 5.09, 5.67], [9.94, 0.66, 2.58], [8.18, 9.37, 6.77], [7.45, 7.96, 11.07], [9.8, 10.56, 4.92], [2.0, 1.18, 0.88], [1.3, 8.07, 9.91], [0.94, 7.0, 4.15], [7.14, 8.58, 4.55], [1.81, 10.2, 3.01], [5.05, 9.47, 6.77], [5.51, 8.63, 2.34], [4.02, 0.26, 5.2], [10.39, 7.69, 0.68], [0.8, 8.9, 6.2], [10.82, 5.65, 9.65], [2.69, 10.78, 7.65], [5.43, 2.28, 3.68], [3.07, 9.79, 0.36], [3.48, 5.89, 4.5], [2.82, 7.06, 1.07], [1.08, 4.35, 5.27], [2.43, 2.19, 4.22], [4.11, 0.37, 2.4], [7.65, 3.36, 2.23], [8.88, 1.83, 0.2]], "Sr": [[2.88, 4.31, 8.82], [1.32, 0.04, 5.52], [5.75, 10.01, 0.19], [6.33, 2.71, 6.2], [10.36, 9.72, 7.76], [1.92, 0.81, 9.67], [4.4, 2.29, 0.72], [10.85, 9.34, 2.85], [2.58, 8.41, 7.71], [5.67, 4.73, 3.31], [0.57, 2.48, 2.35], [7.98, 6.34, 5.93], [9.71, 5.93, 2.62], [5.93, 10.52, 3.92], [8.25, 0.8, 9.42], [3.22, 8.17, 3.17], [5.9, 6.18, 0.44]]}}, "density": {"method": "The volume that VASP's r²SCAN+rVV10 gave after the learned potential's quench.", "known_error": "It was 4% from the measured density (root mean square) in 45 oxide glasses and dense films.", "g_per_cm3": 3.63}, "thermal_conductivity": {"method": "Calculated by the harmonic theory of Allen and Feldman, in r²SCAN+rVV10 without spin, by our plane-wave PAW DFT code. That relaxed the cell's atoms again at its volume, to 0.003 eV/Å, and found its force constants by perturbation theory, at 500 eV and Γ. They were interpolated to 4×4×4 wavevectors, with the long-ranged forces of the Born charges. A mode's diffusivity sums its couplings to the others by the heat flux, and we gave that sum's delta function a Gaussian's standard deviation of 1.2 meV, which is four spacings of the lower half of the modes. The modes have Bose–Einstein statistics, and the structure is frozen at every temperature. Anharmonicity, the long free paths of sound waves, any electrons' heat and a film's interfaces are left out.", "known_error": "It usually reads low, and it failed its check on films. For about 55 bulk oxide glasses at room temperature, it gave a median 0.8 of the measured value, and 0.65 to 1.1 for eight in ten. About a quarter of those were measured as diffusivities, which we multiplied by our own heat capacities. For 19 oxide and nitride films the median was 0.8 too, but that range was 0.5 to 1.6, and it predicted the changes between one laboratory's films no better than assuming none. In–Zn and In–Ga–Zn oxides read 0.45 to 0.75, and no oxide of Hf or Zr could be checked. Other temperatures are nearly unchecked, and the cold values can be much lower still, as Si₃N₄'s was at 100 K.", "at_300_k_w_per_m_k": 0.804, "along_x_y_and_z_at_300_k_w_per_m_k": [0.773, 0.796, 0.842], "by_temperature_w_per_m_k": {"100 K": 0.415, "150 K": 0.57, "200 K": 0.676, "250 K": 0.75, "300 K": 0.804, "400 K": 0.872, "500 K": 0.911, "600 K": 0.935}}, "dielectric_response": {"method": "Perturbation theory in r²SCAN+rVV10 by our DFT code, on a shifted 2×2×2 mesh, with the ions' part from the harmonic modes at Γ. One soft mode can dominate that part in a cell.", "known_error": "These weren't themselves checked against measurements. In 356 oxide cells both constants were a median 2% above those of a method in VASP, whose static constant erred by about 25% against measured oxides. That one was 1.6 to 1.8 times too high for five of nine films with much La or Zr, and only 0.4 to 0.6 of the four highest measured constants, those of Nb₂O₅, SrTa₂O₆, LaLuO₃ and a bismuth borate.", "electronic_dielectric_constant": 2.83, "static_dielectric_constant": 9.96, "mean_born_charges_e": {"Al": 2.49, "O": -1.89, "Sr": 2.4}}, "run_times": ["r²SCAN+rVV10 relaxation, perturbation theory with a field and Allen–Feldman sums in our DFT code (99 atoms): 428 s on 16 vCPUs (AMD EPYC)."]}